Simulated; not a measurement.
{"formula": "AgAuAl", "space_group": "P-6m2", "property": "plasma frequency and Fermi velocity", "method": {"name": "r²SCAN", "program": "The DFT code and BoltzTraP2 26.3.1", "known_error": "In our tests on 28 metals, its plasma frequencies missed the measured ones by 13% in the median and were mostly too high, most of all in the magnets Fe and FeSn, at 1.7 and 2.6 times the measured."}, "notes": ["BoltzTraP2 interpolated the bands from 324 irreducible k-points. The sums over the Fermi surface are at 300 K, without spin–orbit coupling. The plasma frequency is Drude's, unscreened. All electrons are taken to have one mean free path λ, which isn't calculated. Correlations that make electrons heavier are left out."], "structure": {"cell": {"a": 4.458, "c": 2.935}, "sites": [["Ag", "1a", 0, 0, 0], ["Au", "1d", "1/3", "2/3", 0.5], ["Al", "1f", "2/3", "1/3", 0.5]], "relaxed_in": "r²SCAN", "starting_structure": "a calculated one from the Alexandria database"}, "values": {"plasma_frequency_eV": 6.91, "rms_fermi_velocity_1e5_m_per_s": 10.1, "resistivity_times_mean_free_path_1e-16_ohm_m2": 11.8, "lowest_plasma_frequency_eV": 5.68, "highest_plasma_frequency_eV": 7.44, "resistivity_times_mean_free_path_along_best_axis_1e-16_ohm_m2": 10.7, "resistivity_times_mean_free_path_along_worst_axis_1e-16_ohm_m2": 14.7}, "ground_state": {"method": "r²SCAN", "program": "dft", "energy_above_hull_meV_per_atom": 110, "magnetic_order": "none"}, "notes_on_the_results": {"notes": ["The plasma frequency is 7.44 eV in the ab plane and 5.68 along c, with a root mean square of 6.91. On their own k-mesh, these sums have 0.30 states per eV and atom at the Fermi level.", "The resistivity times λ is 10.7 × 10⁻¹⁶ Ω m² in the ab plane and 14.7 along c, with a harmonic mean of 11.8."]}, "run_times": {"this_property": ["r²SCAN single point with band energies, 3 runs (3 atoms, 1,053 k-points): from 9 s (bands at 144 k-points) to 13 s (bands at 320 k-points) on 4 vCPUs (Intel Xeon), summing to 31 s.", "BoltzTraP2, band interpolation and Boltzmann transport, 2 runs (3 atoms, 4 bands): 9 s (144 irreducible k-points) and 9 s (324 irreducible k-points) on 4 vCPUs (AMD EPYC).", "Together these used 3.3 vCPU-minutes."]}}